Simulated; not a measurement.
{"material": "amorphous SiO₂/largely crystalline HfO₂ with an oxide layer of 50% Ce and 50% Ga", "family": "dipole layers between amorphous silica and largely crystalline hafnia", "design": {"dopant": "Ce", "codopant": "Ga", "share": 50}, "added_cations_1e14_per_cm2": {"Ce": 3.63, "Ga": 3.63}, "method": "Learned potentials made this structure. NEP89 quenched the two films, and PET-MAD relaxed them, and then, with every mass set to 25 u, melted the middle of the stack at 5000 K, held it at 3200 K for 4.5 ps, cooled it to 1400 K in 9 ps and then to 100 K, and relaxed it. r²SCAN at 500 eV (PAW, Γ point, dipole correction) then relaxed it for up to 12 steps, towards 0.12 eV/Å. Atoms tagged 0 stayed where the potentials put them, and those tagged 2 moved as one body. The undoped stacks' and crystalline oxides' values were calculated beforehand in the DFT code, with the same PAW files. A threshold shift is the vacuum step of a blank, which is the same stack with a layer of HfO₂, less this stack's.", "check_against_measurements": "This method missed its check: for six elements, differences between mean shifts were 0.32 V off, where 0.25 was allowed and predicting no change gives 0.44. That supports a large change's direction, and not its size. The other quantities are unchecked. No measured shift was compared for Ce. No measured shift was compared for Ga.", "limits": "There is no silicon channel, gate metal or fixed charge, and the layer was put at the interface by hand. The potentials have no explicit long-range electrostatics. PET-MAD's energies favour large dipoles more than r²SCAN's do, so it probably exaggerates differences between layers. The slab's free faces can set its gap. The melt's height is fixed by an assumed volume for each oxide, which the added thickness mostly repeats.", "note": "This is one small glass. Its step scatters from glass to glass by 0.6 to 1.2 V, depending on the layer, so only the mean of many is a prediction. A state's shares are as the DFT code divides it among the atoms, and another division would give other shares.", "zero_of_the_shifts": "The blank only adds HfO₂ to HfO₂, which should shift nothing, yet its vacuum step lies 0.26 ± 0.05 V from that of the stack with no layer, for an unknown cause. So the zero of these shifts is unsure by about that much, and those from the blank were mostly more negative than the measured ones. This layer's mean shift is negative from the blank and positive from the stack with no layer, so the calculation doesn't show which way it moves a threshold.", "threshold_shift_of_all_cells_V": {"mean": -0.253, "standard_error": 0.059, "cells": 126, "mean_from_the_stack_with_no_layer": 0.024}, "r2SCAN": {"vacuum_step_hafnia_less_silica_eV": -1.299, "slab_gap_eV": 1.432, "highest_filled_state_shares": {"Si": 0.0, "O": 0.92, "Hf": 0.03, "Ga": 0.01, "Ce": 0.05}, "lowest_empty_state_shares": {"Si": 0.0, "O": 0.04, "Hf": 0.0, "Ga": 0.0, "Ce": 0.95}, "threshold_shift_V": -0.097, "largest_force_left_eV_per_angstrom": 0.069, "dopants": {"Ce": {"effective_coordination_number": 5.73, "oxygen_bond_angstrom": 2.248, "share_of_its_oxygens_on_Si": 0.19, "share_of_its_oxygens_on_Hf": 0.81}, "Ga": {"effective_coordination_number": 4.08, "oxygen_bond_angstrom": 1.858, "share_of_its_oxygens_on_Si": 0.47, "share_of_its_oxygens_on_Hf": 0.47}}, "Si_O_Si_bridges": 42, "oxygens_on_one_Si": 13, "O_O_bonds": 0}, "structure_from_the_learned_potentials": {"cell_angstrom": [10.5, 10.5, 29.0], "elements": "Si O O Si O O O O O O O O O O Si O O O O Si O Si O Si O O O Si O O Si O Si Si O O O O O Si O O Si Si Si Si Si O O O O O O Si Si O O O Si Si Si Si O O O O O O Si Si O O O O Hf O O Hf Hf O O Hf O O O O O Hf Hf O O Hf Hf O O Hf O O O O O Hf O O O Hf Hf Hf O O Hf O O O Hf O O O O O O O O Hf O Hf Hf Hf Hf O O O O O O O O Hf Hf Hf Hf O O O Ga O Ce O O O O O Ce O Ga O O Ga Ce O O O Ga Ce O O", "tags": "1001111100110100100000001010110110011001000101000001100100111100111110012212212222211111122211212111212122211212122211221122112121112212122211111111111111111111111111", "positions_angstrom": [[5.894, 5.299, 9.938], [6.033, 1.217, 6.365], [3.886, 8.082, 8.681], [3.935, 4.267, 12.267], [2.64, 9.654, 14.544], [9.481, 7.556, 10.649], [10.166, 0.454, 9.826], [6.844, 4.02, 10.216], [4.447, 2.524, 8.092], [1.002, 2.716, 5.328], [8.666, 3.389, 19.493], [7.009, 1.391, 10.564], [8.086, 0.843, 8.051], [1.446, 7.668, 9.77], [3.244, 1.565, 8.621], [6.092, 9.52, 7.897], [2.358, 4.373, 11.706], [9.304, 9.105, 8.1], [6.905, 5.936, 6.094], [1.547, 9.244, 5.932], [5.449, 5.414, 8.344], [9.769, 4.477, 8.561], [0.288, 3.91, 7.461], [2.596, 6.413, 6.055], [3.668, 2.551, 12.358], [10.462, 9.365, 5.653], [1.718, 10.127, 11.458], [6.982, 0.121, 7.067], [4.473, 4.748, 13.688], [4.702, 4.954, 11.018], [2.14, 1.703, 5.943], [8.558, 2.738, 11.961], [5.237, 4.877, 15.154], [4.805, 9.402, 8.868], [7.857, 9.764, 5.999], [9.031, 3.21, 9.355], [10.403, 5.167, 13.949], [8.753, 5.523, 7.871], [1.642, 5.239, 5.457], [2.3, 2.774, 11.409], [5.622, 3.816, 6.192], [9.032, 7.354, 6.036], [8.516, 5.862, 6.307], [8.907, 1.553, 13.028], [4.952, 2.414, 6.541], [0.709, 6.533, 13.661], [9.152, 8.893, 6.465], [4.192, 6.049, 6.036], [2.104, 0.169, 5.391], [2.278, 7.878, 5.35], [9.487, 4.816, 5.446], [2.753, 2.114, 10.016], [0.904, 6.625, 12.053], [5.515, 5.344, 6.708], [2.284, 7.912, 8.432], [5.226, 9.653, 10.399], [2.138, 6.531, 7.61], [2.01, 1.713, 7.579], [8.894, 10.329, 9.051], [0.407, 0.531, 11.289], [0.343, 6.735, 10.545], [7.869, 2.819, 10.479], [3.814, 0.082, 8.459], [1.738, 9.137, 7.536], [0.082, 5.332, 9.719], [9.706, 0.312, 12.349], [6.562, 6.698, 10.33], [5.543, 0.303, 12.5], [6.535, 10.374, 11.149], [0.465, 4.179, 5.871], [3.65, 2.209, 5.594], [7.754, 9.656, 10.009], [7.248, 10.201, 23.605], [2.0, 3.19, 23.623], [7.589, 1.527, 19.561], [2.0, 10.194, 23.611], [4.443, 6.687, 23.672], [2.152, 8.422, 19.514], [5.872, 3.19, 22.131], [9.687, 3.194, 23.669], [7.247, 3.197, 23.599], [0.627, 10.195, 22.139], [9.689, 6.697, 23.663], [2.192, 6.608, 14.352], [9.642, 2.195, 14.294], [6.807, 5.159, 14.865], [8.744, 8.644, 17.909], [6.499, 9.5, 14.048], [7.488, 5.002, 19.626], [2.0, 6.697, 23.621], [4.443, 3.185, 23.667], [0.629, 3.196, 22.148], [4.875, 3.176, 18.118], [8.698, 10.236, 19.846], [10.012, 4.945, 21.853], [9.259, 8.257, 15.824], [2.036, 8.442, 21.659], [9.478, 10.261, 16.132], [1.042, 1.185, 18.079], [7.166, 9.078, 12.129], [7.284, 8.444, 21.654], [3.415, 7.844, 15.208], [10.011, 8.446, 21.847], [6.148, 8.33, 18.004], [2.039, 4.947, 21.666], [8.542, 8.445, 23.236], [3.292, 1.437, 23.244], [4.879, 6.69, 18.081], [0.89, 10.104, 20.034], [7.286, 4.952, 21.65], [2.388, 1.377, 19.525], [4.443, 10.187, 23.669], [0.756, 8.335, 17.986], [9.689, 10.195, 23.662], [8.539, 1.445, 23.233], [7.283, 1.446, 21.647], [6.195, 10.255, 19.875], [8.72, 6.601, 19.515], [10.011, 1.448, 21.849], [4.756, 1.438, 21.848], [3.406, 10.043, 19.479], [6.425, 1.66, 17.884], [4.761, 4.941, 21.856], [3.292, 8.437, 23.245], [6.122, 3.252, 19.923], [7.519, 8.47, 19.5], [8.539, 4.945, 23.236], [10.09, 10.166, 18.339], [5.874, 10.191, 22.137], [0.992, 3.181, 19.995], [3.637, 8.255, 17.232], [0.925, 5.219, 18.176], [2.036, 1.45, 21.659], [4.76, 8.439, 21.854], [8.947, 1.382, 17.986], [7.249, 6.696, 23.615], [0.923, 6.757, 20.091], [0.63, 6.696, 22.144], [5.878, 6.691, 22.142], [3.295, 4.938, 23.249], [2.372, 4.97, 19.569], [3.436, 3.14, 19.694], [6.119, 6.665, 19.974], [6.128, 10.472, 15.815], [7.845, 5.237, 16.332], [9.261, 6.368, 16.739], [10.482, 3.188, 17.975], [4.76, 8.498, 13.846], [3.854, 4.931, 18.101], [4.673, 6.266, 15.897], [10.43, 7.794, 14.318], [3.774, 1.505, 17.858], [7.934, 1.383, 16.009], [5.076, 3.565, 16.09], [7.782, 7.891, 10.825], [7.676, 0.805, 13.808], [0.896, 2.069, 11.717], [10.308, 3.749, 14.975], [4.984, 10.213, 17.838], [8.777, 3.626, 16.292], [1.012, 3.259, 16.203], [6.598, 5.205, 17.795], [10.275, 6.708, 18.449], [3.448, 10.238, 12.802], [3.441, 6.856, 19.558], [7.591, 8.145, 14.908]]}, "structure_after_r2SCAN": {"cell_angstrom": [10.5, 10.5, 29.0], "elements": "Si O O Si O O O O O O O O O O Si O O O O Si O Si O Si O O O Si O O Si O Si Si O O O O O Si O O Si Si Si Si Si O O O O O O Si Si O O O Si Si Si Si O O O O O O Si Si O O O O Hf O O Hf Hf O O Hf O O O O O Hf Hf O O Hf Hf O O Hf O O O O O Hf O O O Hf Hf Hf O O Hf O O O Hf O O O O O O O O Hf O Hf Hf Hf Hf O O O O O O O O Hf Hf Hf Hf O O O Ga O Ce O O O O O Ce O Ga O O Ga Ce O O O Ga Ce O O", "tags": "1001111100110100100000001010110110011001000101000001100100111100111110012212212222211111122211212111212122211212122211221122112121112212122211111111111111111111111111", "positions_angstrom": [[5.906, 5.393, 9.921], [6.033, 1.217, 6.365], [3.886, 8.082, 8.681], [3.871, 4.463, 12.231], [2.534, 9.995, 14.599], [9.421, 7.534, 10.674], [10.198, 0.484, 9.791], [6.88, 4.137, 10.188], [4.447, 2.524, 8.092], [1.002, 2.716, 5.328], [8.719, 3.846, 19.317], [6.998, 1.479, 10.525], [8.086, 0.843, 8.051], [1.392, 7.708, 9.737], [3.244, 1.565, 8.621], [6.092, 9.52, 7.897], [2.337, 4.536, 11.547], [9.304, 9.105, 8.1], [6.905, 5.936, 6.094], [1.547, 9.244, 5.932], [5.449, 5.414, 8.344], [9.769, 4.477, 8.561], [0.288, 3.91, 7.461], [2.596, 6.413, 6.055], [3.579, 2.756, 12.399], [10.462, 9.365, 5.653], [1.748, 10.305, 11.495], [6.982, 0.121, 7.067], [4.338, 5.063, 13.635], [4.729, 5.04, 11.004], [2.14, 1.703, 5.943], [8.554, 2.884, 11.892], [5.189, 5.271, 15.051], [4.805, 9.402, 8.868], [7.857, 9.764, 5.999], [9.02, 3.205, 9.3], [10.189, 5.569, 13.907], [8.753, 5.523, 7.871], [1.642, 5.239, 5.457], [2.281, 2.927, 11.327], [5.622, 3.816, 6.192], [9.032, 7.354, 6.036], [8.516, 5.862, 6.307], [8.922, 1.728, 12.964], [4.952, 2.414, 6.541], [0.618, 6.857, 13.61], [9.152, 8.893, 6.465], [4.192, 6.049, 6.036], [2.104, 0.169, 5.391], [2.278, 7.878, 5.35], [9.487, 4.816, 5.446], [2.828, 2.13, 10.044], [0.943, 6.769, 12.025], [5.515, 5.344, 6.708], [2.284, 7.912, 8.432], [5.243, 9.705, 10.382], [2.138, 6.531, 7.61], [2.01, 1.713, 7.579], [8.915, 10.346, 9.038], [0.416, 0.663, 11.247], [0.311, 6.77, 10.532], [7.852, 2.897, 10.424], [3.814, 0.082, 8.459], [1.738, 9.137, 7.536], [0.068, 5.342, 9.73], [9.725, 0.475, 12.323], [6.52, 6.824, 10.285], [5.506, 0.495, 12.426], [6.52, 10.471, 11.117], [0.465, 4.179, 5.871], [3.65, 2.209, 5.594], [7.788, 9.729, 10.043], [7.317, 10.658, 23.469], [2.069, 3.647, 23.486], [7.645, 1.981, 19.424], [2.069, 10.651, 23.474], [4.512, 7.144, 23.535], [2.218, 8.847, 19.35], [5.941, 3.647, 21.995], [9.756, 3.651, 23.532], [7.316, 3.654, 23.462], [0.696, 10.652, 22.002], [9.758, 7.154, 23.526], [2.051, 6.937, 14.409], [9.649, 2.448, 14.195], [6.748, 5.567, 14.716], [8.759, 9.101, 17.79], [6.456, 9.77, 14.039], [7.549, 5.451, 19.49], [2.069, 7.154, 23.485], [4.512, 3.642, 23.53], [0.698, 3.653, 22.011], [4.919, 3.607, 18.021], [8.757, 10.69, 19.73], [10.082, 5.402, 21.717], [9.282, 8.64, 15.736], [2.105, 8.899, 21.522], [9.48, 10.66, 15.988], [1.07, 1.634, 17.938], [7.108, 9.196, 12.152], [7.353, 8.901, 21.517], [3.297, 8.173, 15.24], [10.08, 8.903, 21.711], [6.156, 8.771, 17.895], [2.108, 5.404, 21.529], [8.611, 8.902, 23.099], [3.361, 1.894, 23.108], [4.921, 7.112, 18.023], [0.944, 10.53, 19.88], [7.355, 5.409, 21.513], [2.42, 1.826, 19.394], [4.512, 10.644, 23.533], [0.77, 8.757, 17.815], [9.758, 10.652, 23.525], [8.608, 1.902, 23.096], [7.352, 1.902, 21.511], [6.247, 10.708, 19.736], [8.774, 7.048, 19.387], [10.08, 1.905, 21.712], [4.825, 1.895, 21.711], [3.445, 10.49, 19.371], [6.458, 2.085, 17.756], [4.83, 5.398, 21.72], [3.361, 8.894, 23.108], [6.188, 3.706, 19.792], [7.555, 8.92, 19.372], [8.608, 5.402, 23.1], [10.139, 10.609, 18.222], [5.942, 10.648, 22.0], [1.045, 3.635, 19.837], [3.591, 8.639, 17.232], [0.995, 5.656, 18.027], [2.105, 1.907, 21.523], [4.829, 8.896, 21.717], [8.986, 1.809, 17.845], [7.318, 7.153, 23.479], [0.971, 7.214, 19.943], [0.699, 7.152, 22.008], [5.947, 7.148, 22.005], [3.364, 5.395, 23.113], [2.412, 5.394, 19.452], [3.495, 3.571, 19.594], [6.178, 7.105, 19.84], [6.099, 10.866, 15.72], [7.835, 5.651, 16.161], [9.273, 6.756, 16.632], [10.524, 3.633, 17.794], [4.65, 8.861, 13.902], [3.898, 5.364, 18.012], [4.629, 6.654, 15.805], [10.342, 8.181, 14.137], [3.798, 1.949, 17.743], [7.939, 1.739, 15.909], [5.068, 3.968, 15.995], [7.747, 7.978, 10.869], [7.671, 1.016, 13.727], [0.865, 2.234, 11.596], [10.218, 4.068, 14.808], [4.998, 10.646, 17.75], [8.726, 4.004, 16.115], [1.003, 3.693, 15.993], [6.632, 5.636, 17.663], [10.328, 7.121, 18.323], [3.401, 10.592, 12.887], [3.499, 7.278, 19.504], [7.557, 8.466, 14.944]]}, "run_times": ["melt and quench of 2 cells with the learned potential PET-MAD, 64 runs (166 atoms): 2,570 to 5,156 s each on 4 vCPUs (AMD EPYC, Intel Xeon).", "r²SCAN relaxation, 128 runs (166 atoms): 388 to 4,850 s each on 16 vCPUs (AMD EPYC, Intel Xeon).", "HSE06 single point, 4 runs (166 atoms): 879 to 1,239 s each on 16 vCPUs (AMD EPYC, Intel Xeon)."]}